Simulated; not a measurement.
{"formula": "Be4Te3Se", "space_group": "P-4m2", "property": "relaxed structure and formation energy", "method": {"name": "r²SCAN", "program": "dft", "known_error": "On compounds other than oxides and halides in our tests, it missed measured formation enthalpies by 0.06 eV per atom and volumes by 1.6% on average. Its competing phases and elements may have used one too. Put on one zero, their energies agreed within 0.13 meV per atom in nine of ten, but about one magnetic run in fifty ended in another state."}, "notes": ["A learned potential took the relaxation's first steps, and DFT finished it. No distortion of lower symmetry was looked for, except any that an order of spins or orbitals brings, so the crystal may be unstable against one.", "The values with spin–orbit coupling rest on a further run, with no atom moved. All the others leave it out.", "The hull is built from a list of measured and predicted phases of these elements, in the same method. Most of those were relaxed by a learned potential and then loosely by DFT, which in a few left the potential's cell as it was.", "A label such as Be1 counts that element's sites, in the structure's order.", "The formation energy is relative to hcp Be, trigonal Te and trigonal Se.", "Our list of phases has no other structure of this formula, so none was compared.", "The gap in r²SCAN is typically 20 to 30% too narrow, by our tests.", "With spin–orbit coupling a gap in r²SCAN is usually too narrow, so it needn't be nearer the real one than the gap without."], "values": {"formation_energy_eV_per_atom": -0.555, "energy_above_hull_meV_per_atom": 28, "cohesive_energy_eV_per_atom": 3.62, "band_gap_eV": 2.31, "gap_is_direct": true, "least_direct_gap_eV": 2.31, "density_g_per_cm3": 4.87, "volume_Å3_per_atom": 21.22, "magnetic_order": "none", "formation_energy_with_spin_orbit_eV_per_atom": -0.546, "band_gap_with_spin_orbit_eV": 2.03, "least_direct_gap_with_spin_orbit_eV": 2.03, "dimensions_of_bonding": 3, "is_polar": false, "nearest_neighbours_Å": {"Be–Se": 2.31, "Be–Te": 2.43}, "neighbours": {"Be1": "4 Te at 2.43 Å [BeTe₄ tetrahedron]", "Be2": "2 Se at 2.31 Å and 2 Te at 2.43 Å [BeSe₂Te₂ tetrahedron, angles 107 to 116°]", "Te1": "4 Be at 2.43 Å", "Te2": "4 Be at 2.43 Å", "Se": "4 Be at 2.31 Å"}, "shortest_distances_of_other_pairs_Å": {"Be–Be": 3.69}, "lowest_mixture_of_other_formulas": [{"formula": "BeTe", "space_group": "F-43m", "share_of_atoms": 0.75, "formation_energy_eV_per_atom": -0.465, "structure_is_from": "the Materials Project"}, {"formula": "BeSe", "space_group": "F-43m", "share_of_atoms": 0.25, "formation_energy_eV_per_atom": -0.939, "structure_is_from": "the Materials Project"}], "energy_above_that_mixture_meV_per_atom": 28}, "structure": {"cell": {"a": 3.92, "c": 11.049}, "sites": [["Be", "2g", 0, 0.5, 0.13], ["Be", "2g", 0, 0.5, 0.6103], ["Te", "1a", 0, 0, 0], ["Te", "2f", 0.5, 0.5, 0.2595], ["Se", "1d", 0, 0, 0.5]], "relaxed_in": "r²SCAN", "before_relaxation": {"source": "a calculated one, made by putting other elements into a structure from the Materials Project or the Crystallography Open Database and relaxing it with the learned potential PET-OMat", "space_group": "P-4m2", "cell": {"a": 3.928, "c": 11.079}, "sites": [["Be", "2g", 0, 0.5, 0.1298], ["Be", "2g", 0, 0.5, 0.6104], ["Te", "1a", 0, 0, 0], ["Te", "2f", 0.5, 0.5, 0.2596], ["Se", "1d", 0, 0, 0.5]]}}, "notes_on_the_results": {"notes": ["Through its 4 Te, Be1 shares corners with 12 Be (Be–Te–Be 108 to 110°). Through its 2 Te and 2 Se, Be2 shares corners with 12 Be (Be–Se/Te–Be 106 to 116°).", "No moments survive from a start with parallel spins.", "The band gap is direct, at Γ."]}, "run_times": {"relaxation_and_ground_state": ["The learned potential PET-MAD, first guess at the structure, which DFT may not use (8 atoms): 22 s on 4 vCPUs (AMD EPYC).", "r²SCAN single point, 3 runs (8 atoms): from 3 s (32 k-points) to 12 s (256 k-points) on 4 vCPUs (AMD EPYC), summing to 26 s.", "r²SCAN relaxation (8 atoms, 50 k-points, 4 steps): 7 s on 4 vCPUs (AMD EPYC).", "r²SCAN single point with band energies, 2 runs (8 atoms, 50 k-points): 8 s (bands at 20 k-points) and 13 s (bands at 61 k-points) on 4 vCPUs (AMD EPYC).", "r²SCAN+SOC single point with band energies (8 atoms, 32 k-points, bands at 11 k-points): 18 s on 4 vCPUs (AMD EPYC).", "r²SCAN+SOC single point with band energies (8 atoms, 32 k-points, with a search for the band edges over many further k-points): 9 s on 16 vCPUs (AMD EPYC).", "Together these used 8.7 vCPU-minutes."]}}